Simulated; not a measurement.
{"formula": "Ga3Ge", "space_group": "Pm-3m", "property": "optical response and colour of a metal", "method": {"name": "r²SCAN", "program": "dft", "known_error": "In our tests on 21 metals, its reflectance near 633 nm missed the measured one by 4 percentage points in the median, but by 19 to 28 in copper, TiN and AuAl₂, and in an earlier test by 38 in VN."}, "notes": ["The spectrum is that of independent particles, without local fields or spin–orbit coupling. The free electrons' damping isn't calculated, but taken as 0.1 eV. The transitions between bands are smeared by 0.1 eV, and their lifetimes, which would smooth peaks and dips, are left out.", "A reflectance is a flat surface's at normal incidence, and the colour is that of its mirror reflection in daylight. They and ε are means over polarisations. The film is free-standing and has that mean ε, and the sunlight is AM1.5G. The sphere is far smaller than the wavelength, and a value for a range is a mean over photon energy.", "The lowest plasmon is taken as the first energy at which ε₁ rises through zero with an ε₂ under 2, or under 5 if that zero is sharp. The strongest peak of energy loss can lie far higher. Over 8 eV ε₁ often grazes zero, so the plasmon can be many eV wide, and another zero could have counted. Its energy hasn't been tested against measurement."], "structure": {"cell": {"a": 4.172}, "sites": [["Ga", "3c", 0, 0.5, 0.5], ["Ge", "1a", 0, 0, 0]], "relaxed_in": "r²SCAN", "starting_structure": "a calculated one from the Materials Project"}, "values": {"unscreened_plasma_energy_of_free_electrons_eV": 12.13, "lowest_plasmon_eV": 14.23, "interband_onset_eV": null, "reflectance_percent": {"450 nm": 90, "550 nm": 92, "633 nm": 92, "650 nm": 92}, "permittivity_at_633_nm": {"ε1": -60, "ε2": 21}, "interband_ε2": {"0.5 eV": 166, "0.75 eV": 64, "1 eV": 49, "1.25 eV": 33, "1.5 eV": 37, "2 eV": 18, "3 eV": 6.9, "5 eV": 1.3}, "plasmonic_quality_−ε1/ε2_at_633_nm": 2.8, "colour_CIELAB": {"L*": 97, "a*": 0, "b*": 1, "C*": 1}, "sunlight_absorbed_by_an_opaque_piece_percent": 8, "daylight_through_a_10_nm_film_percent": 8, "absorption_of_a_small_sphere_in_water_um2_per_um3": {"400 to 700 nm": 2.5, "700 to 1350 nm": 0.7}, "mean_interband_ε2_from_800_to_2500_nm": 58}, "ground_state": {"method": "r²SCAN", "program": "dft", "energy_above_hull_meV_per_atom": 248, "magnetic_order": "none"}, "notes_on_the_results": {"notes": ["With the transitions between bands, the lowest plasmon lies at 14.23 eV, where the mean ε₁ rises through zero and ε₂, with the free electrons' part, is 0.06.", "The mean ε₂ of the transitions between bands is already over 1 at 0.3 eV, the lowest energy that is looked at, so no onset is given. A clear window, in which it stays under 1 just above the plasmon, is looked for only where the plasmon lies under 5 eV.", "The absorption of a small sphere of it in water has no strong, clear peak between 0.5 and 5 eV, but rises to 21 μm² per μm³ by 5 eV. The sphere's plasmon needs ε₁ near −3.5 and a small ε₂."]}, "run_times": {"this_property": ["r²SCAN single point with independent-particle optics (4 atoms, 864 k-points, 50 bands, k·p interpolation between the k-points): 22 s on 4 vCPUs (AMD EPYC)."]}}